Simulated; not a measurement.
{"formula": "Co3NiSi8", "space_group": "Pm-3m", "property": "relaxed structure and formation energy", "method": {"name": "r²SCAN", "program": "dft", "known_error": "On alloys and other crystals with few anions or none in our tests, it missed measured formation enthalpies by 0.05 eV per atom and volumes by 1.5% on average. Its competing phases and elements may have used one too. Put on one zero, their energies agreed within 0.13 meV per atom in nine of ten, but about one magnetic run in fifty ended in another state."}, "notes": ["A learned potential took the relaxation's first steps, and DFT finished it. No distortion of lower symmetry was looked for, except any that an order of spins or orbitals brings, so the crystal may be unstable against one.", "The hull is built from a list of measured and predicted phases of these elements, in the same method. Most of those were relaxed by a learned potential and then loosely by DFT, which in a few left the potential's cell as it was.", "In our tests the cohesive energies of 22 transition metals missed by 0.4 eV per atom on average, and a compound carries its elements' errors in proportion.", "The states at the Fermi level are averaged over about 0.1 eV.", "The formation energy is relative to ferromagnetic fcc Co (lower in r²SCAN than its usual form), ferromagnetic fcc Ni and diamond Si.", "r²SCAN puts the magnetic metals Cr, Fe and Co too low in energy beside many of their compounds, so one that has been made can seem unstable, most of all where that element is among its competing phases. In our tests, the formation energies of CoSb, Co₂P, Zr₂Co, HfCo₂, FeGe, FeSi and Cr₃Si lay about 0.1 to 0.2 eV per atom above measured ones, but those of Pt's alloys with Cr or Fe (CrPt₃, FePt, FePt₃ and Fe₃Pt) lay about as far below."], "values": {"formation_energy_eV_per_atom": -0.421, "energy_above_hull_meV_per_atom": 0, "cohesive_energy_eV_per_atom": 5.1, "band_gap_eV": 0.0, "states_at_fermi_level_per_eV_per_atom": 0.26, "unenhanced_sommerfeld_coefficient_mJ_per_K2_per_mol_of_atoms": 0.62, "density_g_per_cm3": 5.06, "volume_Å3_per_atom": 12.57, "magnetic_order": "none", "dimensions_of_bonding": 3, "is_polar": false, "nearest_neighbours_Å": {"Co–Si": 2.3, "Ni–Si": 2.32}, "neighbours": {"Co": "8 Si at 2.30 Å [cube]", "Ni": "8 Si at 2.32 Å [cube]", "Si": "3 Co at 2.30 Å, 1 Ni at 2.32 Å and 6 Si (3 at 2.64 and 3 at 2.68 Å)"}, "shortest_distances_of_other_pairs_Å": {"Co–Co": 3.76, "Co–Ni": 3.76}, "lowest_mixture_of_other_formulas": [{"formula": "CoSi2", "space_group": "Fm-3m", "share_of_atoms": 0.5, "formation_energy_eV_per_atom": -0.401, "structure_is_from": "the Materials Project"}, {"formula": "CoNiSi4", "space_group": "R-3m", "share_of_atoms": 0.5, "formation_energy_eV_per_atom": -0.422, "structure_is_from": "the Materials Project"}], "energy_above_that_mixture_meV_per_atom": -10}, "structure": {"cell": {"a": 5.324}, "sites": [["Co", "3c", 0, 0.5, 0.5], ["Ni", "1a", 0, 0, 0], ["Si", "8g", 0.2521, 0.2521, 0.2521]], "relaxed_in": "r²SCAN", "before_relaxation": {"source": "an ordered model of a disordered alloy, made by putting other elements into a structure from the Materials Project or the Crystallography Open Database and relaxing it with the learned potential PET-OMat", "space_group": "Pm-3m", "cell": {"a": 5.364}, "sites": [["Co", "3c", 0, 0.5, 0.5], ["Ni", "1a", 0, 0, 0], ["Si", "8g", 0.2522, 0.2522, 0.2522]]}}, "notes_on_the_results": {"notes": ["Another structure of this formula, one from our own calculations in space group C2/m, lies 1 meV per atom above the crystal, which counts as a tie, and has nearly the same volume.", "No lower state came from starting with parallel spins."]}, "run_times": {"relaxation_and_ground_state": ["The learned potential PET-OMat, first guess at the structure, which DFT may not use (12 atoms): 9 s on 4 vCPUs (Intel Xeon).", "r²SCAN single point, 5 runs (12 atoms): from 5 s (256 k-points, light settings) to 8 s (54 k-points, spin-polarised) on 4 vCPUs (AMD EPYC), summing to 33 s.", "r²SCAN relaxation (12 atoms, 256 k-points, 4 steps): 8 s on 4 vCPUs (AMD EPYC).", "r²SCAN single point with band energies (12 atoms, 500 k-points, bands at 68 k-points): 9 s on 4 vCPUs (AMD EPYC).", "Together these used 3.9 vCPU-minutes."]}}